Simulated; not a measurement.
{"formula": "ScCrPd4Ga2", "space_group": "P4/mmm", "property": "altermagnetism and spin splitting", "method": {"name": "r²SCAN", "program": "dft", "known_error": "Its classing of a given order agreed with a second analysis for all 137 antiferromagnets in our tests, so it is as sure as the calculated order and structure."}, "notes": ["The remaining notes are on the crystal's structure and ground state.", "r²SCAN puts the magnetic metals Cr, Fe and Co too low in energy beside many of their compounds, so one that has been made can seem unstable, most of all where that element is among its competing phases.", "r²SCAN can give a metal moments that are too large, or that the real one lacks, and can choose the wrong order."], "caution": "The crystal's structure or ground state is in some doubt; see the notes after the results.", "values": {"is_altermagnet": false, "largest_spin_moment_within_a_sphere_μB": 3.46}, "structure": {"cell": {"a": 4.058, "c": 7.357}, "sites": [["Sc", "1a", 0, 0, 0], ["Cr", "1d", 0.5, 0.5, 0.5], ["Pd", "4i", 0, 0.5, 0.2522], ["Ga", "1b", 0, 0, 0.5], ["Ga", "1c", 0.5, 0.5, 0]], "relaxed_in": "r²SCAN", "starting_structure": "a calculated one from the Open Quantum Materials Database"}, "ground_state": {"method": "r²SCAN", "program": "dft", "energy_above_hull_meV_per_atom": 47, "magnetic_order": "antiferromagnetic"}, "notes_on_the_results": {"notes": ["In the calculated order, spins are parallel out to 5.74 Å, and opposed in all of the Cr–Cr pairs at 7.36 Å and in none at 8.12 Å. The real crystal's pattern can be another.", "It isn't an altermagnet, since a translation takes one spin's atoms to the other's, which makes the two spins' bands the same at every k-point. None of the orders that were searched is one.", "The remaining notes are on the crystal's structure and ground state.", "The crystal's relaxation moved far from the starting structure."]}}